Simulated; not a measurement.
{"formula": "(NH4)2CuF4·2H2O", "space_group": "C2/c", "property": "magnetic ground state among collinear orders", "method": {"name": "r²SCAN+rVV10", "program": "dft", "known_error": "On insulators without a U in our tests, it told rightly whether a magnet has a net moment or is an antiferromagnet in 124 of 135, missed measured ordered moments by 0.4 μB on average, and gave an order to 9 of 22 that really have none. Its competing phases and elements may have used any of our builds. Put on one zero, their energies agreed within 0.13 meV per atom in nine of ten, but about one magnetic run in fifty ended in another state."}, "notes": ["The moments are spins alone, and a site's is that within a sphere whose radius is about 0.4 of its atom's shortest bond.", "A label such as F1 counts that element's sites, in the structure's order.", "r²SCAN binds monovalent Cu in oxides too weakly against divalent Cu and the metal, by about 0.1 eV for each Cu atom in our test against measurement. So it makes Cu₂O unstable against CuO and Cu, though the real one is stable.", "Without a U, the gap in r²SCAN+rVV10 of a compound with moments on an open d shell can be several times too narrow."], "caution": "Some of these results are doubtful; see the notes after them.", "structure": {"cell": {"a": 10.567, "b": 8.957, "c": 7.098, "beta": 107.22}, "sites": [["N", "8f", 0.204, 0.0543, 0.0147], ["H", "8f", 0.026, 0.3719, 0.6042], ["H", "8f", 0.1134, 0.0138, 0.9273], ["H", "8f", 0.1368, 0.2515, 0.6078], ["H", "8f", 0.1909, 0.1345, 0.1117], ["H", "8f", 0.2505, 0.1037, 0.9211], ["H", "8f", 0.2577, 0.0336, 0.5922], ["Cu", "4e", 0, 0.2869, 0.25], ["O", "8f", 0.0437, 0.2808, 0.5379], ["F", "4e", 0, 0.0734, 0.25], ["F", "4e", 0, 0.5017, 0.25], ["F", "8f", 0.2202, 0.2943, 0.2668]], "relaxed_in": "r²SCAN+rVV10", "starting_structure": "a measured one from the Crystallography Open Database"}, "values": {"magnetic_order": "antiferromagnetic", "kind_of_order_is_decided_in_this_method": true, "net_moment_μB_per_formula_unit": 0.0, "site_moments_μB": {"Cu": [0.76, -0.76], "F1": [0.06, -0.06], "F2": [0.05, -0.05]}, "list_of_orders": [{"order": "the ground state's order (spins opposed in all of the Cu–Cu pairs at 5.21 Å, none at 5.46 Å and all at 6.93 Å)", "energy_meV_per_magnetic_atom": -4.4}, {"order": "spins opposed in all of the Cu–Cu pairs at 5.21 Å, half at 5.46 Å and half at 6.93 Å", "energy_meV_per_magnetic_atom": -4.2}, {"order": "spins opposed in all of the Cu–Cu pairs at 5.21 Å, all at 5.46 Å and none at 6.93 Å", "energy_meV_per_magnetic_atom": -4.1}, {"order": "spins opposed in half of the Cu–Cu pairs at 5.21 Å, none at 5.46 Å and half at 6.93 Å", "energy_meV_per_magnetic_atom": -2.3}, {"order": "parallel spins", "energy_meV_per_magnetic_atom": 0}]}, "ground_state": {"method": "r²SCAN+rVV10", "program": "dft", "energy_above_hull_meV_per_atom": 3}, "notes_on_the_results": {"notes": ["By their coarse meshes of k-points, the list's energies can be several meV off.", "Spins are opposed in all of the Cu–Cu pairs at 5.21 Å and in none at 5.46 Å. The spins form alternating (1 0 −1) layers, 3.3 Å apart.", "This is the lowest state found from 11 collinear starts. The list's distances and energies, per Cu, are from rougher runs with fewer k-points, on the structure relaxed from parallel spins. With the full k-points, and relaxed only where that promised a gain, this state lies 4.4 meV per Cu below parallel spins. Relaxing this order promised next to no gain, so its structure is the one to which the parallel start relaxed. The list leaves out further states, from −2.2 up."]}}